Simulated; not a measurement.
{"formula": "Au(O2)F", "space_group": "C222_1", "property": "band gap under pressure", "method": {"name": "r²SCAN+rVV10, from cells of slightly less and more volume with the shape and atoms relaxed, at 0 K", "program": "dft", "known_error": "In our tests of r²SCAN on nine mostly stiff crystals without moments, the gap's dE/d ln V was on average 1.0 eV from the measured one and its dE/dP 7 meV per GPa, though a soft crystal's error per GPa can be many times that."}, "notes": ["Its molecules, chains or layers are only weakly bound to one another, so the modulus, and any slope per GPa, is rough.", "The slopes leave out spin–orbit coupling, which can change them."], "caution": "Some of these results are doubtful; see the notes after them.", "values": {"gap_slope_with_pressure_meV_per_GPa": -56.9, "gap_slope_with_log_volume_eV": 2.18, "least_direct_gap_slope_with_log_volume_eV": 0.92, "hydrostatic_bulk_modulus_GPa": 38.3}, "structure": {"cell": {"a": 6.755, "b": 7.639, "c": 4.172}, "sites": [["Au", "4a", 0.2246, 0, 0], ["O", "8c", 0.0952, 0.3643, 0.7847], ["F", "4b", 0, 0.1277, 0.25]], "relaxed_in": "r²SCAN+rVV10", "starting_structure": "a calculated one from the Open Quantum Materials Database"}, "ground_state": {"method": "r²SCAN+rVV10", "program": "dft", "energy_above_hull_meV_per_atom": 145, "band_gap_eV": 1.01, "band_gap_with_spin_orbit_eV": 0.95, "magnetic_order": "none"}, "notes_on_the_results": {"notes": ["With 2% less and more volume (steps of 0.02 in ln V), and the shape and atoms relaxed, the pressure changes by +0.84 and −0.69 GPa, which is a bulk modulus of 38.3 GPa. Each 1% of volume changes a by 0.04%, b by 0.80% and c by 0.15%.", "The r²SCAN+rVV10 gap changes by −44 meV when squeezed and by +43 meV when stretched, so dE/d ln V is 2.18 eV and dE/dP is −56.9 meV per GPa.", "The least direct gap changes by −19 meV when squeezed and by +17 meV when stretched, so its dE/d ln V is 0.92 eV and its dE/dP is −24.0 meV per GPa.", "A slope of under 1 eV in the volume is within the method's error, so even its sign is unsure.", "The remaining notes are on the crystal's structure and ground state.", "The crystal's relaxation began in space group P2_1 with 8 atoms in the primitive cell, and ended within 0.03 Å of the higher symmetry of space group C222_1.", "In our tests on compounds of Rh, Ir, Pd, Pt or Au with oxygen or a halogen, so narrow a gap in r²SCAN+rVV10 was typically 45 to 65% narrower than HSE06's, which may itself be too wide."]}, "run_times": {"this_property": ["r²SCAN+rVV10 relaxation in a fixed cell, 7 runs (8 atoms, 360 k-points): from 14 s (3 steps) to 25 s (5 steps) on 16 vCPUs, summing to 2.2 min.", "r²SCAN+rVV10 single point with band energies, 3 runs (8 atoms, bands at 95 k-points): from 8 s to 12 s (both of those: 90 k-points) on 4 vCPUs, summing to 30 s.", "Together these used 38 vCPU-minutes."]}}